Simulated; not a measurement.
{"title": "A matched pair for the selective deposition of Mo: MoCl₅, with Si(nPr)(OMe)₃ as the inhibitor, on oxidised Cu and on SiO₂", "precursor": "MoCl₅ [molybdenum pentachloride]", "inhibitor": "Si(nPr)(OMe)₃ [trimethoxy(propyl)silane]", "co-reactant": "H₂ [hydrogen]", "series": ["Selective deposition: MoCl₅ [molybdenum pentachloride], after Si(nPr)(OMe)₃ [trimethoxy(propyl)silane], on two surfaces. The first is each member in turn, and the second is amorphous SiO₂ with 4.1 OH per nm²", "Selective deposition: MoCl₅ [molybdenum pentachloride], after each inhibitor, on two surfaces. The first is Cu₂O(100) with 5.6 bridging OH per nm² (a model of copper's native oxide), and the second is amorphous SiO₂ with 4.1 OH per nm²"], "method": "Plane-wave PAW DFT, on periodic slabs. Learned potentials quenched any glass and proposed the poses and paths, and r²SCAN+rVV10 refined the lowest, so it gives the structures, bond lengths and charges. The other functionals' energies are single points on those structures, with hybrids only where the slab has a gap. A lower pose or path may exist, and only a few sorts of first reaction were searched. On a layer those were up to three sorts at what is left of the surface, and one attack on the inhibitor.", "known_errors": "Such calculations failed our test of whether they predict a measured selectivity. A kinetic rule, which we fixed beforehand, turned their energies into a call of growth on one surface, on the other, or with no selectivity. It was right for 22 of 50 published cases (44%), where always saying “no selectivity” is right for 25. Of the 25 selective cases it got 6 and had 3 backwards, and it called 9 of the other 25 selective. Where all the functionals agreed it was right for 19 of 38. On 24 further cases it got 11, as does that same guess. This tests the slabs, the energies and that rule together, and says nothing of any one energy's accuracy. The simpler comparisons of rates that are given here weren't tested themselves, and neither they nor the methods' agreement should be read as a forecast of whether or where a film grows. Each surface is one small, ideal patch, which is taken to stay as it is. A rate is that of the most reactive site that was found, however scarce, so a face with few such sites can seem as reactive as one with many. Steps, grain boundaries, dirt, later reactions, the precursor's decomposition in the gas and the growth of nuclei are left out, so a ratio of first steps' rates isn't a film's selectivity. This method's transition states missed our check against measurements: r²SCAN+rVV10 put 18 of 19, mostly of small molecules on silicon and metals, lower against the gas than experiments do, and was off by 0.38 eV on average (76% of their mean size, or 3.7 decades in a rate at 250 °C), and rev-vdW-DF2 by 0.30 eV (59%). A second check judged r²SCAN+rVV10's mean errors by pass marks that we fixed beforehand. Its measurements are mostly of small molecules, and its desorptions mostly of weakly bound ones, near 200 K. The 55 free-energy barriers to desorption from metals were 22% off, mostly too high, which passes, but is no better than guessing one value for all (rev-vdW-DF2 was 30% off, mostly too low, and misses). Without Au and Ag r²SCAN+rVV10's error is 32%, which would miss. The 31 on bare oxides and graphite were 18% off, which passes (rev-vdW-DF2 was 29% off, and misses). The 20 prefactors of desorption were 1.5 decades off, mostly too high, which only just passes, but is no better than guessing one value for all. The 16 free-energy barriers to a first reaction on metals were 26% off, mostly too low, which misses (rev-vdW-DF2 was 26% off, mostly too low, and misses). The 14 free-energy barriers to a layer's decomposition on metals were 51% off, mostly too high, which misses, and is no better than guessing one value for all (rev-vdW-DF2 was 50% off, and misses). The worst was four times too high, in a perfect layer that left its fragments no free site, and 3 more layers gave no value. The 10 chances that a precursor reacts at a collision were 4.2 decades off, too high in 8, which misses, and is no better than guessing one value for all (rev-vdW-DF2 was 4.0 decades off, too high in 8, and misses). About half of those references are our estimates from the dose that saturates a face, whereas the calculation is for its best site. The 12 chances that H₂ or CH₄ reacts at a collision with a metal were 1.6 decades off, too high in 12, which passes (rev-vdW-DF2 was 1.0 decades off, too high in 10, and passes). The 43 full layers' densities were 27% off, which misses. On metals the outcome was right for 42 of 43 molecules that react on heating, and 18 of 27 that leave whole, which misses. Another 5 of its slowest cases hadn't ended. No rate was checked for a precursor of Mo, Ru or Hf, on a native oxide, or for any precursor on a layer. The SiO₂ slab isn't in its lowest form. The values here count from the slab as it was prepared, unless they say otherwise.", "definitions": "Energies are electronic ones, in eV, with no zero-point term. A binding energy, a top and a reaction energy count from the surface and the molecule apart, and are negative where they lie lower. A reaction's top is its highest saddle, or what stands in for one, and its products may lie higher still. Its barrier is that top above the whole molecule's bound state, as it's given. No barrier was searched between that state and the gas or a path's start, so the desorption barrier is taken as the binding's size. A reaction's values are those of the site where its path was followed, and its product may lie lower at another. A table of the fastest reaction's rates takes each method's own fastest at each temperature. But on a layer each reaction's way in from the gas was followed too, and gives the top where it's the harder step. A layer's loss counts from the intact layer, with any co-reactant apart. It's that of one of the better-held molecules, so a weaker one may go sooner, and the last ones later. A method that has no value for it is given r²SCAN+rVV10's in the fates. Those and the uptakes are a freshly dosed layer's, before any co-reactant. A star marks what is bound to the surface, and ·H a molecule or ligand that has taken up a hydrogen.", "rates": {"about": "Rates are by transition-state theory, from each named method's energies on r²SCAN+rVV10's structures, with a value for each temperature. The spread is the range of the methods' logarithms. rev-vdW-DF2 and optB88-vdW are close kin, so their agreement shows little. Gases are ideal, with their translation, rigid rotation, symmetry number and spin. Calculated vibrations are r²SCAN+rVV10's harmonic ones, of the whole molecule and of the surface's light atoms that it engages. A small imaginary one counts as real, and any under 50 cm⁻¹ is raised to that. Vibrations from the clean face are r²SCAN+rVV10's harmonic ones for the same sort of state without the inhibitor, so they leave out any entropy that crowding takes. Estimated vibrations come from a rule of ours, which turns a gas's rigid motions into soft vibrations and is fitted to calculated ones, so their prefactors are only typical ones. On 919 calculated states, most of them outside that fit, it misses the free energy's thermal part by 12% on average (about 13-fold in a rate at 280 °C), and by far more with bulky ligands, so it's shifted to match a like calculated state where there is one. Every site is taken to cover 0.2 nm², to match the calculated one, to ignore its neighbours and to trap each molecule that strikes it while it's empty. Desorption follows from that by detailed balance. “At once” marks a constant over kT/h, about 10¹³ s⁻¹, where this theory fails and no spread is given. A reaction's rate is how fast an unreacted site is converted for good, if that were its only reaction. A product can fall back until its by-product leaves, or until a further step uses it up, which is assumed to take a second. Only the time that a site spends unreacted is counted, so a rate can exceed that step's. A layer's group that leaves as a molecule counts as lost only once it's in the gas. The rate includes the wait for a molecule, so it can't exceed the collisions, and methods that all reach that limit may still differ on the barrier. Tunnelling, other conformers and a weakly bound molecule's free gliding are left out, so the spread isn't the whole error. These are single steps on an ideal face, and not rates of growth.", "celsius": [250, 400, 550], "pressures_Pa": {"precursor": 10, "inhibitor": 100, "co-reactant": 100}}, "surfaces": {"oxidised Cu": {"is": "Cu₂O(100) with 5.6 bridging OH per nm² (a model of copper's native oxide)", "note": "A real native oxide is disordered, can have Cu(II) at its top, and has the metal beneath it. This slab has none of those, and no Cu that lacks a bond.", "slab's_band_edges_from_the_vacuum_eV": {"r²SCAN+rVV10": {"highest_filled": -4.16, "lowest_empty": -3.0}, "HSE06-D3(BJ)": {"highest_filled": -4.9, "lowest_empty": -2.51}}}, "SiO₂": {"is": "amorphous SiO₂ with 4.1 OH per nm²", "note": "This is one patch of 1.5 nm² of one glass, whose sites differ from each other and from other patches'. It has strained small rings, and hollows about 5 Å deep.", "slab's_band_edges_from_the_vacuum_eV": {"r²SCAN+rVV10": {"highest_filled": -8.15, "lowest_empty": -1.93}, "HSE06-D3(BJ)": {"highest_filled": -9.09, "lowest_empty": -1.75}}}}, "precursor_on_the_clean_surfaces": {"oxidised Cu": {"cell": "1.43 nm², 120 atoms before the gas, 1×1 k-points and 540 eV", "doubts": ["Some of these results are doubtful; see the notes after them."], "whole_molecule": {"held_by": "1 bond between its Mo and the face's O, 1 bond between its Cl and the face's Cu and 2 hydrogen bonds between its Cl and the face's H", "shortest_distances_Å": {"its Mo to the face's O": 2.02, "its Cl to the face's Cu": 2.34, "its Cl to the face's H": 2.41}, "its_most_stretched_bond": "Mo–Cl, by 8%", "bader_charge_of_the_bound_molecule_e": -0.99, "binding_energy_eV": {"r²SCAN+rVV10": -2.88, "rev-vdW-DF2": -1.85, "optB88-vdW": -2.1, "HSE06-D3(BJ)": -2.59, "spread": "1.03 eV (36%)"}, "vibrations": "calculated", "desorption": {"log10_prefactor_per_second_at_400_C": 17.3, "log10_rate_constant_per_second": {"r²SCAN+rVV10": [-9.3, -3.3, 0.4], "rev-vdW-DF2": [0.6, 4.4, 6.7], "optB88-vdW": [-1.7, 2.5, 5.2], "HSE06-D3(BJ)": [-6.5, -1.2, 2.1], "spread": [9.9, 7.7, 6.3]}}}, "fastest_reaction_by_r²SCAN+rVV10_at_400_C": {"equation": "O–H* + MoCl₅ → O–MoCl₄* + HCl", "sort": "exchange of its Cl with the face's O–H", "lengths_at_its_top_Å": {"O–H, parting": 1.51, "H–Cl, forming": 1.38, "Mo–O, forming": 1.98}, "reaction_energy_with_the_by_product_in_the_gas_eV": {"r²SCAN+rVV10": -2.29, "rev-vdW-DF2": -1.66, "optB88-vdW": -1.86, "HSE06-D3(BJ)": -2.23, "spread": "0.63 eV (28%)"}, "desorption_barrier_of_the_by_product_eV": {"r²SCAN+rVV10": 0.49, "rev-vdW-DF2": 0.36, "optB88-vdW": 0.42, "HSE06-D3(BJ)": 0.43, "spread": "0.13 eV (27%)"}, "vibrations": "calculated", "log10_prefactor_per_second_at_400_C": 13.6, "notes_on_the_results": {"doubts": ["A path with a saddle 0.15 eV lower was passed over, for its poorer product or its other stages."]}}, "log10_rate_of_the_fastest_reaction_per_site_per_second": {"r²SCAN+rVV10": [4.1, 4.1, 4.0], "rev-vdW-DF2": [4.1, 4.1, 4.0], "optB88-vdW": [4.1, 4.1, 4.0], "HSE06-D3(BJ)": [4.1, 4.1, 4.0], "spread": [0.0, 0.0, 0.0]}, "other_reactions": [{"equation": "MoCl₅ → MoCl₄* + Cl*", "doubts": ["Some of these results are doubtful; see the notes after them."], "notes_on_the_results": {"doubts": ["At 400 °C its product mostly falls back.", "Another proposed path, which might be lower, came to nothing in DFT.", "The total spin changes on its way, and that crossing wasn't calculated.", "Its product is only a shoulder just past the saddle, and no settled form of it was found."]}}], "notes_on_the_results": {"doubts": ["The face has rearranged under the bound molecule, in that 1 of its Cu–O bonds parted. The binding includes that, and no barrier to it was searched for.", "In r²SCAN+rVV10 both the bound molecule and the face have gained spin, so an electron has probably moved between them, and the binding includes that."]}}, "SiO₂": {"cell": "1.45 nm², 101 atoms before the gas, 1×1 k-points and 540 eV", "whole_molecule": {"held_by": "1 bond between its Mo and the face's O and 1 hydrogen bond between its Cl and the face's H", "shortest_distances_Å": {"its Mo to the face's O": 2.28, "its Cl to the face's H": 2.11}, "bader_charge_of_the_bound_molecule_e": -0.04, "binding_energy_eV": {"r²SCAN+rVV10": -1.08, "rev-vdW-DF2": -0.9, "optB88-vdW": -1.18, "HSE06-D3(BJ)": -1.15, "spread": "0.28 eV (26%)"}, "vibrations": "calculated", "desorption": {"log10_prefactor_per_second_at_400_C": 17.6, "log10_rate_constant_per_second": {"r²SCAN+rVV10": [8.3, 10.4, 11.7], "rev-vdW-DF2": [10.0, 11.7, 12.8], "optB88-vdW": [7.4, 9.7, 11.1], "HSE06-D3(BJ)": [7.6, 9.9, 11.3], "spread": [2.6, 2.0, 1.7]}}}, "fastest_reaction_by_r²SCAN+rVV10_at_400_C": {"equation": "O–H* + MoCl₅ → O–MoCl₄* + HCl", "doubts": ["Some of these results are doubtful; see the notes after them."], "sort": "exchange of its Cl with the face's O–H", "lengths_at_its_top_Å": {"O–H, parting": 1.83, "H–Cl, forming": 1.31, "Mo–O, forming": 1.96}, "reaction_energy_with_the_by_product_in_the_gas_eV": {"r²SCAN+rVV10": -0.2, "rev-vdW-DF2": -0.15, "optB88-vdW": -0.4, "HSE06-D3(BJ)": -0.35, "spread": "0.25 eV (125%)"}, "the_same_with_the_product_settled_to_a_lower_form_which_the_rates_do_not_use_eV": {"r²SCAN+rVV10": -0.67, "rev-vdW-DF2": -0.5, "optB88-vdW": -0.65, "HSE06-D3(BJ)": -0.72, "spread": "0.22 eV (33%)"}, "desorption_barrier_of_the_by_product_eV": {"r²SCAN+rVV10": 0.34, "rev-vdW-DF2": 0.31, "optB88-vdW": 0.4, "HSE06-D3(BJ)": 0.37, "spread": "0.09 eV (26%)"}, "vibrations": "calculated", "log10_prefactor_per_second_at_400_C": 13.3, "notes_on_the_results": {"doubts": ["Another proposed path, which might be lower, came to nothing in DFT."]}}, "log10_rate_of_the_fastest_reaction_per_site_per_second": {"r²SCAN+rVV10": [3.1, 2.3, 1.8], "rev-vdW-DF2": [2.2, 1.6, 1.2], "optB88-vdW": [4.1, 3.7, 3.1], "HSE06-D3(BJ)": [3.8, 3.0, 2.4], "spread": [1.9, 2.1, 1.9]}, "other_reactions": [{"equation": "MoCl₅ → MoCl₄* + Cl*", "no_result": "DFT followed it, but its top, its product or its rate was unsound, so its values are left out. As calculated it wasn't clearly faster than those that are given, though it might be."}]}}, "inhibitor_on_the_clean_surfaces": {"oxidised Cu": {"cell": "1.43 nm², 120 atoms before the gas, 1×1 k-points and 540 eV", "whole_molecule": {"held_by": "2 hydrogen bonds between its O and the face's H", "shortest_distances_Å": {"its O to the face's H": 1.79}, "bader_charge_of_the_bound_molecule_e": -0.01, "binding_energy_eV": {"r²SCAN+rVV10": -1.13, "rev-vdW-DF2": -0.92, "optB88-vdW": -1.18, "HSE06-D3(BJ)": -1.2, "spread": "0.28 eV (25%)"}, "vibrations": "calculated", "desorption": {"log10_prefactor_per_second_at_400_C": 19.2, "log10_rate_constant_per_second": {"r²SCAN+rVV10": [9.5, 11.7, 13.0], "rev-vdW-DF2": [11.5, "at once", "at once"], "optB88-vdW": [9.1, 11.3, 12.7], "HSE06-D3(BJ)": [8.9, 11.2, 12.6], "spread": [2.6, null, null]}}}, "fastest_reaction_by_r²SCAN+rVV10_at_400_C": {"equation": "O–H* + Si(nPr)(OMe)₃ → O–Si(nPr)(OMe)₂* + MeOH", "sort": "exchange of its OMe with the face's O–H", "lengths_at_its_top_Å": {"O–H, parting": 0.97, "Si–O, parting": 1.69, "H–O, forming": 2.34, "Si–O, forming": 2.34}, "barrier_eV": {"r²SCAN+rVV10": 0.97, "rev-vdW-DF2": 1.05, "optB88-vdW": 1.04, "HSE06-D3(BJ)": 1.07, "spread": "0.10 eV (10%)"}, "top_eV": {"r²SCAN+rVV10": -0.16, "rev-vdW-DF2": 0.13, "optB88-vdW": -0.13, "HSE06-D3(BJ)": -0.13, "spread": "0.29 eV (181%)"}, "reaction_energy_with_the_by_product_in_the_gas_eV": {"r²SCAN+rVV10": -0.81, "rev-vdW-DF2": -0.58, "optB88-vdW": -0.78, "HSE06-D3(BJ)": -0.94, "spread": "0.36 eV (44%)"}, "the_same_with_the_product_settled_to_a_lower_form_which_the_rates_do_not_use_eV": {"r²SCAN+rVV10": -0.95, "rev-vdW-DF2": -0.71, "optB88-vdW": -0.93, "HSE06-D3(BJ)": -1.1, "spread": "0.39 eV (41%)"}, "desorption_barrier_of_the_by_product_eV": {"rev-vdW-DF2": 0.52, "optB88-vdW": 0.62, "HSE06-D3(BJ)": 0.54}, "vibrations": "calculated", "log10_prefactor_per_second_at_400_C": 10.6}, "log10_rate_of_the_fastest_reaction_per_site_per_second": {"r²SCAN+rVV10": [-2.9, -3.1, -3.1], "rev-vdW-DF2": [-5.7, -5.3, -4.9], "optB88-vdW": [-3.2, -3.3, -3.3], "HSE06-D3(BJ)": [-3.3, -3.3, -3.4], "spread": [2.8, 2.2, 1.8]}, "other_reactions": [{"equation": "Si(nPr)(OMe)₃ → Si(nPr)(OMe)₂* + OMe*, with one of the face's OH pulled off it and onto the Si in the product's settled form, so that the unit has no bond to the face", "doubts": ["Some of these results are doubtful; see the notes after them."], "r²SCAN+rVV10": {"top_eV": -0.08, "reaction_energy_eV": -1.23}, "notes_on_the_results": {"doubts": ["At 400 °C its product mostly falls back.", "Its product is a neutral SiC₅H₁₄O₃ with no bond to the face, which could desorb. That wasn't calculated, so its rate isn't that of anything's staying, and leaves out any escape before that product falls back.", "A path with a saddle 0.13 eV lower was passed over, for its poorer product or its other stages.", "Its reaction energy is that of a lower form of the product, to which no way was calculated."]}}]}, "SiO₂": {"cell": "1.45 nm², 101 atoms before the gas, 1×1 k-points and 540 eV", "whole_molecule": {"held_by": "2 hydrogen bonds between its O and the face's H", "shortest_distances_Å": {"its O to the face's H": 1.68}, "bader_charge_of_the_bound_molecule_e": 0.07, "binding_energy_eV": {"r²SCAN+rVV10": -1.42, "rev-vdW-DF2": -1.36, "optB88-vdW": -1.7, "HSE06-D3(BJ)": -1.54, "ωB97M-V": -1.47, "spread": "0.34 eV (24%)"}, "vibrations": "calculated", "desorption": {"log10_prefactor_per_second_at_400_C": 20.3, "log10_rate_constant_per_second": {"r²SCAN+rVV10": [7.8, 10.6, 12.4], "rev-vdW-DF2": [8.5, 11.1, 12.8], "optB88-vdW": [5.2, 8.5, 10.7], "HSE06-D3(BJ)": [6.7, 9.7, 11.6], "ωB97M-V": [7.4, 10.3, 12.1], "spread": [3.3, 2.6, 2.1]}}}, "fastest_reaction_by_r²SCAN+rVV10_at_400_C": {"equation": "O–H* + Si(nPr)(OMe)₃ → O–Si(nPr)(OMe)₂* + MeOH", "sort": "exchange of its OMe with the face's O–H", "lengths_at_its_top_Å": {"O–H, parting": 1.36, "Si–O, parting": 1.78, "H–O, forming": 1.08, "Si–O, forming": 2.09}, "barrier_eV": {"r²SCAN+rVV10": 1.37, "rev-vdW-DF2": 1.32, "optB88-vdW": 1.45, "HSE06-D3(BJ)": 1.47, "ωB97M-V": 1.46, "spread": "0.15 eV (11%)"}, "top_eV": {"r²SCAN+rVV10": -0.06, "rev-vdW-DF2": -0.04, "optB88-vdW": -0.26, "HSE06-D3(BJ)": -0.07, "ωB97M-V": -0.01, "spread": "0.25 eV"}, "reaction_energy_with_the_by_product_in_the_gas_eV": {"r²SCAN+rVV10": -0.9, "rev-vdW-DF2": -0.85, "optB88-vdW": -1.02, "HSE06-D3(BJ)": -1.0, "ωB97M-V": -0.91, "spread": "0.17 eV (19%)"}, "desorption_barrier_of_the_by_product_eV": {"r²SCAN+rVV10": 0.4, "optB88-vdW": 0.43, "HSE06-D3(BJ)": 0.33, "ωB97M-V": 0.39}, "vibrations": "calculated", "log10_prefactor_per_second_at_400_C": 12.0}, "log10_rate_of_the_fastest_reaction_per_site_per_second": {"r²SCAN+rVV10": [-3.2, -3.2, -3.2], "rev-vdW-DF2": [-3.3, -3.3, -3.3], "optB88-vdW": [-1.6, -1.7, -2.0], "HSE06-D3(BJ)": [-3.0, -3.1, -3.1], "ωB97M-V": [-3.6, -3.6, -3.5], "spread": [2.0, 1.9, 1.5]}}}, "inhibitor_layers": {"oxidised Cu": {"form": "a layer of SiC₅H₁₃O₂ from Si(nPr)(OMe)₃, held by Si–O bonds, in place of some of the face's H (Si(nPr)(OMe)₃ + H* → SiC₅H₁₃O₂* + CH₄O)", "molecules_in_the_cell": 3, "molecules_per_nm2": 2.1, "height_Å": 4.8, "bonds_to_the_face": {"Si–O": {"for_each_molecule": 1.0, "mean_Å": 1.62}}, "hydrogen_bonds": {"the face's O–H to its O": {"for_each_molecule": 0.3, "mean_Å": 2.04}}, "share_of_the_face_hidden_from_above": 0.9, "widest_opening_from_above_Å": 1.8, "widest_opening_with_one_missing_Å": 4.2, "face's_protons_left_in_the_cell": {"O–H": 5}, "energy_of_adding_the_first_eV": {"r²SCAN+rVV10": -0.95, "rev-vdW-DF2": -0.72, "optB88-vdW": -0.93, "HSE06-D3(BJ)": -1.11, "spread": "0.39 eV (41%)"}, "notes_on_the_results": {"doubts": ["By r²SCAN+rVV10 this form wouldn't be taken up in 100 s at 100 Pa and then stay for a second, between 100 and 300 °C, so the layer may not form."]}}, "SiO₂": {"form": "a layer of SiC₅H₁₃O₂ from Si(nPr)(OMe)₃, held by Si–O bonds, in place of some of the face's H (Si(nPr)(OMe)₃ + H* → SiC₅H₁₃O₂* + CH₄O)", "molecules_in_the_cell": 4, "molecules_per_nm2": 2.8, "height_Å": 4.7, "bonds_to_the_face": {"Si–O": {"for_each_molecule": 1.0, "mean_Å": 1.64}}, "hydrogen_bonds": {"the face's O–H to its O": {"for_each_molecule": 0.2, "mean_Å": 1.66}}, "share_of_the_face_hidden_from_above": 0.97, "widest_opening_from_above_Å": 0.7, "widest_opening_with_one_missing_Å": 4.2, "face's_protons_left_in_the_cell": {"O–H": 2}, "energy_of_adding_the_first_eV": {"r²SCAN+rVV10": -0.97, "rev-vdW-DF2": -0.94, "optB88-vdW": -1.12, "HSE06-D3(BJ)": -1.1, "ωB97M-V": -1.0, "spread": "0.18 eV (19%)"}, "loss_by_heat": {"equation": "C₅H₁₃O₂Si* + H* → C₃H₈ + C₂H₆O₂Si*", "doubts": ["The step C₅H₁₃O₂Si* + H* → C₃H₈ + C₂H₆O₂Si* uses up a cell's 2 remaining acidic H, so by itself it can take at most 2 of its 4 molecules, and only thins the layer.", "Some of these results are doubtful; see the notes after them."], "top_eV": {"r²SCAN+rVV10": 2.6, "rev-vdW-DF2": 2.54, "optB88-vdW": 2.65, "HSE06-D3(BJ)": 2.67, "ωB97M-V": 2.79, "spread": "0.25 eV (10%)"}, "reaction_energy_with_the_by_product_in_the_gas_eV": {"r²SCAN+rVV10": -0.63, "rev-vdW-DF2": -0.66, "optB88-vdW": -0.49, "HSE06-D3(BJ)": -0.66, "ωB97M-V": -0.55, "spread": "0.17 eV (27%)"}, "vibrations": "calculated", "log10_rate_per_molecule_per_second": {"r²SCAN+rVV10": [-11.5, -6.1, -2.7], "rev-vdW-DF2": [-10.9, -5.7, -2.3], "optB88-vdW": [-11.9, -6.5, -3.0], "HSE06-D3(BJ)": [-12.1, -6.6, -3.1], "ωB97M-V": [-13.3, -7.5, -3.8], "spread": [2.4, 1.8, 1.5]}, "notes_on_the_results": {"doubts": ["A stretch of its way has no located saddle, and a higher one may lie there.", "The step C₅H₁₃O₃Si* + H* → C₅H₁₄O₃Si uses up a cell's 2 remaining acidic H, so by itself it can take at most 2 of its 4 molecules, and only thins the layer.", "The layer is crowded, in that its weakest molecule gains 0.3 eV less than a lone one in r²SCAN+rVV10. Any one molecule's loss can relieve that, so a fast loss may only thin the layer."]}}, "loss_by_H₂": {"equation": "C₅H₁₃O₂Si* + H₂ → C₅H₁₄O₂Si + H*", "doubts": ["Some of these results are doubtful; see the notes after them."], "top_eV": {"r²SCAN+rVV10": 2.55, "rev-vdW-DF2": 2.5, "optB88-vdW": 2.57, "HSE06-D3(BJ)": 2.55, "ωB97M-V": 2.64, "spread": "0.14 eV (5%)"}, "reaction_energy_with_the_by_product_in_the_gas_eV": {"r²SCAN+rVV10": 2.1, "rev-vdW-DF2": 1.87, "optB88-vdW": 2.33, "HSE06-D3(BJ)": 1.99, "ωB97M-V": 2.19, "spread": "0.46 eV (22%)"}, "vibrations": "calculated", "log10_rate_per_molecule_per_second": {"r²SCAN+rVV10": [-22.1, -16.5, -12.9], "rev-vdW-DF2": [-21.6, -16.1, -12.6], "optB88-vdW": [-22.2, -16.6, -13.0], "HSE06-D3(BJ)": [-22.1, -16.5, -12.9], "ωB97M-V": [-22.9, -17.1, -13.5], "spread": [1.3, 1.0, 0.9]}, "notes_on_the_results": {"doubts": ["This is of H₂'s binding. No bound state of the whole molecule was found.", "The layer is crowded, in that its weakest molecule gains 0.3 eV less than a lone one in r²SCAN+rVV10. Any one molecule's loss can relieve that, so a fast loss may only thin the layer."]}}, "notes_on_the_results": {"doubts": ["By r²SCAN+rVV10 this form wouldn't be taken up in 100 s at 100 Pa and then stay for a second, between 100 and 300 °C, so the layer may not form."]}}}, "precursor_on_a_full_layer": {"oxidised Cu": "It wasn't calculated, since this layer isn't shown to stay at any of these temperatures, by any of the methods.", "SiO₂": {"note": "These take the layer as given, though r²SCAN+rVV10 doesn't show it to stay at 250 or 400 or 550 °C.", "cell": "1.45 nm², with 181 atoms in the slab and its layer, 1×1 k-points and a cutoff of 540 eV", "not_searched": ["The clean face's reaction MoCl₅ → MoCl₄* + Cl* wasn't searched here."], "whole_molecule": {"held_by": "no bond or hydrogen bond, going by distances", "shortest_distances_Å": {"its Cl to an inhibitor's H": 2.76}, "height_of_its_Mo_above_the_undisturbed_layer's_highest_heavy_atom_Å": 1.6, "bader_charge_of_the_bound_molecule_e": -0.02, "binding_energy_eV": {"r²SCAN+rVV10": -0.54, "rev-vdW-DF2": -0.48, "optB88-vdW": -0.68, "HSE06-D3(BJ)": -0.62, "spread": "0.20 eV (37%)"}, "vibrations": "estimated", "desorption": {"log10_rate_constant_per_second": {"r²SCAN+rVV10": [12.7, "at once", "at once"], "rev-vdW-DF2": ["at once", "at once", "at once"], "optB88-vdW": [11.4, 12.6, "at once"], "HSE06-D3(BJ)": [11.9, 13.0, "at once"]}}}, "log10_rate_of_the_fastest_reaction_per_site_per_second": {"r²SCAN+rVV10": [-18.3, -14.4, -11.8], "rev-vdW-DF2": [-19.6, -15.4, -12.7], "optB88-vdW": [-17.2, -13.5, -11.1], "HSE06-D3(BJ)": [-19.8, -15.5, -12.7], "spread": [2.6, 2.0, 1.6]}, "other_reactions": [{"equation": "O–H* + MoCl₅ → O–MoCl₄* + HCl", "doubts": ["Its way in between the inhibitors wasn't followed all the way from the gas, and may have a higher point."], "r²SCAN+rVV10": {"top_eV": 2.46, "reaction_energy_with_the_by_product_in_the_gas_eV": 1.54}, "notes_on_the_results": {"doubts": ["In DFT its products didn't keep the equation's bonds while they lay together on the surface, so only their energy apart is given."]}}]}}, "precursor_on_a_layer_with_one_molecule_missing": {"oxidised Cu": "It wasn't calculated, since this layer isn't shown to stay at any of these temperatures, by any of the methods.", "SiO₂": {"note": "These take the layer as given, though r²SCAN+rVV10 doesn't show it to stay at 250 or 400 or 550 °C.", "cell": "1.45 nm², with 161 atoms in the slab and its layer, 1×1 k-points and a cutoff of 540 eV", "not_searched": ["The clean face's reaction MoCl₅ → MoCl₄* + Cl* wasn't searched here."], "whole_molecule": {"held_by": "bonding of its Mo to the face's O", "shortest_distances_Å": {"its Mo to the face's O": 2.37}, "height_of_its_Mo_above_the_undisturbed_layer's_highest_heavy_atom_Å": -2.2, "bader_charge_of_the_bound_molecule_e": -0.08, "binding_energy_eV": {"r²SCAN+rVV10": -1.16, "rev-vdW-DF2": -0.99, "optB88-vdW": -1.34, "HSE06-D3(BJ)": -1.22, "spread": "0.35 eV (30%)"}, "vibrations": "estimated", "desorption": {"log10_prefactor_per_second_at_400_C": 18.0, "log10_rate_constant_per_second": {"r²SCAN+rVV10": [7.3, 9.7, 11.2], "rev-vdW-DF2": [8.9, 10.9, 12.2], "optB88-vdW": [5.5, 8.3, 10.1], "HSE06-D3(BJ)": [6.7, 9.2, 10.8], "spread": [3.4, 2.6, 2.1]}}}, "fastest_reaction_by_r²SCAN+rVV10_at_400_C": {"equation": "O–H* + MoCl₅ → O–MoCl₄* + HCl", "sort": "exchange of its Cl with the face's O–H", "lengths_at_its_top_Å": {"O–H, parting": 1.52, "H–Cl, forming": 1.36, "Mo–O, forming": 1.9}, "barrier_eV": {"r²SCAN+rVV10": 1.03, "rev-vdW-DF2": 1.06, "optB88-vdW": 1.04, "HSE06-D3(BJ)": 1.06, "spread": "0.03 eV (3%)"}, "top_eV": {"r²SCAN+rVV10": -0.13, "rev-vdW-DF2": 0.07, "optB88-vdW": -0.31, "HSE06-D3(BJ)": -0.16, "spread": "0.38 eV (292%)"}, "vibrations": "calculated and from the clean face and estimated", "log10_prefactor_per_second_at_400_C": 13.2}, "log10_rate_of_the_fastest_reaction_per_site_per_second": {"r²SCAN+rVV10": [0.1, -0.1, -0.3], "rev-vdW-DF2": [-1.8, -1.6, -1.5], "optB88-vdW": [1.8, 1.2, 0.8], "HSE06-D3(BJ)": [0.4, 0.1, -0.1], "spread": [3.6, 2.8, 2.3]}, "other_reactions": [{"equation": "O–[C₅H₁₃O₂Si]* + MoCl₅ → O–MoCl₄* + [C₅H₁₃O₂Si]Cl, where the inhibitor's group is in square brackets", "r²SCAN+rVV10": {"top_eV": 1.29}}]}}, "comparison": {"about": "These are calculated steps on ideal slabs, and no forecast of whether or where a film grows, even where the methods agree. A rule that we built on such steps called 22 of 50 published cases of selective deposition rightly (44%), where always saying “no selectivity” gets 25. What follows comes from the same states as the rates above. The precursor's uptake is how often an empty site gains it for at least a second. Where the bound molecule stays that long, every collision is assumed to count, less any that a calculated saddle before that state turns back. Otherwise it's the collisions times the chance of its likeliest reaction that leaves its central atom there. It has a range where a product can fall back or carry that atom off, or where the whole molecule, if it ignored its neighbours, would fill most sites but leaves within a second, as the further step that uses that state up takes a second or no time. Where r²SCAN+rVV10 has a by-product leave within that second, its calculated exit is the further step, and gives no range. By our own criterion the inhibitor stays where a lone molecule takes the layer's form within 100 s at 100 Pa, and then can't return to the gas within a second. A form that loses an H to a metal, or an acidic one to a bare metallic nitride's N or a metal's adsorbed O (whose hop to the metal is assumed), stays instead unless it's over 0.2 eV uphill in free energy, with that H adsorbed or gone as H₂ at 0.1 Pa, and always where we lack the H's energy. The layer is then taken to be complete, unless heat removes one of its molecules, or takes one over the top of a scission on a metal (other than a β hydrogen's), within a second, which may only thin it, and the precursor then has no rate. Nor has it where a form that wouldn't last crosses such a top, or loses one of two fragments other than H, sooner than it returns to the gas. Otherwise, where no form stays the surface is taken to be clean, though a few molecules may still break there, and where only another form does, whose layer wasn't calculated, the precursor has no rate. A layer is full by our own cut-off on what a further molecule gains, and a missing molecule's site is as it was before the inhibitor came. Further bonds, cross-links and reactions of a molecule's leftover ligands are left out, and only a few sorts of loss were searched. A form that has given off a by-product is assumed not to return, though on a hydroxylated oxide it might, by taking a neighbouring OH's proton.", "the_inhibitor's_fate": {"oxidised Cu": {"r²SCAN+rVV10": ["reacts too slowly to stay", "reacts too slowly to stay", "reacts too slowly to stay"], "rev-vdW-DF2": ["reacts too slowly to stay", "reacts too slowly to stay", "reacts too slowly to stay"], "optB88-vdW": ["reacts too slowly to stay", "reacts too slowly to stay", "reacts too slowly to stay"], "HSE06-D3(BJ)": ["reacts too slowly to stay", "reacts too slowly to stay", "reacts too slowly to stay"]}, "SiO₂": {"r²SCAN+rVV10": ["reacts too slowly to stay", "reacts too slowly to stay", "reacts too slowly to stay"], "rev-vdW-DF2": ["reacts too slowly to stay", "reacts too slowly to stay", "reacts too slowly to stay"], "optB88-vdW": ["stays", "stays", "reacts too slowly to stay"], "HSE06-D3(BJ)": ["reacts too slowly to stay", "reacts too slowly to stay", "reacts too slowly to stay"], "ωB97M-V": ["reacts too slowly to stay", "reacts too slowly to stay", "reacts too slowly to stay"]}}, "log10_of_the_precursor's_uptake_on_oxidised Cu_over_that_on_SiO₂": {"without the inhibitor": {"r²SCAN+rVV10": [1.0, 1.8, 2.2], "rev-vdW-DF2": [2.0, 2.5, 2.8], "optB88-vdW": [0.0, 0.4, 1.0], "HSE06-D3(BJ)": [0.3, 1.1, 1.6], "spread": [2.0, 2.1, 1.8]}}, "at_400_C": {"the inhibitor": "By r²SCAN+rVV10, on oxidised Cu the inhibitor reacts too slowly to stay, and on SiO₂ it reacts too slowly to stay. On oxidised Cu the inhibitor would react in about 10^3.1 s, so a longer dose or a slightly lower barrier would leave some of it. On SiO₂ the inhibitor would react in about 10^3.2 s, so a longer dose or a slightly lower barrier would leave some of it. By optB88-vdW, on SiO₂ it stays.", "without the inhibitor": "By r²SCAN+rVV10, on oxidised Cu the precursor binds by 2.9 eV and stays, and is assumed to be taken up at every collision, which is an upper limit, as any barrier on its way in is left out. On oxidised Cu the face has to rearrange to reach its bound state. On SiO₂ the precursor is taken up by reacting (O–H* + MoCl₅ → O–MoCl₄* + HCl), at about 10^2 s⁻¹. On SiO₂ that reaction may have an easier way than the one that is given, so the rate may be too low. Its calculated uptake is at least tenfold faster on oxidised Cu by r²SCAN+rVV10, rev-vdW-DF2 and HSE06-D3(BJ), but within tenfold on the two by optB88-vdW. It's over 1 s⁻¹ on both by all 4 methods."}}, "run_times": {"about": "Measured hours of all the calculations that this pair draws on, most of which other records share. A card is a GPU.", "programs": ["dft", "dft", "PET-MAD-S 1.6.0", "simple-dftd3 1.7"], "r²SCAN+rVV10": {"core_hours": 887.77}, "rev-vdW-DF2": {"core_hours": 35.86}, "optB88-vdW": {"core_hours": 40.17}, "HSE06-D3(BJ)": {"core_hours": 84.25, "card_hours": 0.38}, "ωB97M-V": {"core_hours": 0.5, "card_hours": 0.23}, "searches, and other runs": {"core_hours": 533.83, "card_hours": 0.28}}}